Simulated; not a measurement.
{"formula": "Ba2NbWN5", "space_group": "Cmc2_1", "property": "band gap", "method": {"name": "HSE06, without phonons or spin–orbit coupling, but for the values that name the coupling", "program": "dft", "known_error": "In our tests on 150 semiconductors to which it gave 1 to 4 eV, HSE06 missed the measured gap by 0.3 eV on average, and was up to about 1 eV too narrow in ionic ones."}, "notes": ["HSE06's band edges were sought on its k-mesh, at points where the ground state's bands lie at or near their edges, and where its own levels pointed to a narrower gap. So a place that symmetry doesn't fix is usually taken from those bands, and is only rough.", "The change that spin–orbit coupling makes to the gap is from HSE06 made self-consistent with it.", "In our tests on 16 gaps under 4 eV, HSE06 with the coupling was 0.2 eV narrower than measured on average, and it can be 1 eV narrower in an ionic crystal.", "Coordinates of k are in the reciprocal axes of the conventional cell."], "structure": {"cell": {"a": 3.374, "b": 15.657, "c": 11.48}, "sites": [["Ba", "4a", 0, 0.1148, 0], ["Ba", "4a", 0, 0.1362, 0.3577], ["Nb", "4a", 0, 0.2155, 0.6429], ["W", "4a", 0, 0.4423, 0.2332], ["N", "4a", 0, 0.0366, 0.6557], ["N", "4a", 0, 0.2919, 0.0411], ["N", "4a", 0, 0.328, 0.2787], ["N", "4a", 0, 0.329, 0.6733], ["N", "4a", 0, 0.498, 0.3684]], "relaxed_in": "r²SCAN", "starting_structure": "a calculated one from the Alexandria database"}, "values": {"band_gap_eV": 2.81, "gap_type": "indirect", "valence_top_at": "near k = (0.3, 1, 0)", "conduction_bottom_at": "zone-boundary point k = (0.5, 0.5, 0)", "least_direct_gap_eV": 3.03, "least_direct_gap_at": "near k = (0.27, 0, 0)", "band_gap_with_spin_orbit_eV": 2.75, "least_direct_gap_with_spin_orbit_eV": 3.0}, "ground_state": {"method": "r²SCAN", "program": "dft", "energy_above_hull_meV_per_atom": 32, "band_gap_eV": 2.16, "band_gap_with_spin_orbit_eV": 2.1, "magnetic_order": "none"}, "run_times": {"this_property": ["HSE06 single point with band energies, 2 runs (18 atoms): 22 s (20 k-points, bands at 3 k-points) and 41 s (40 k-points, bands at 8 k-points) on 16 vCPUs (AMD EPYC).", "HSE06+SOC single point with band energies (18 atoms, 20 k-points, bands at 3 k-points): 1.9 min on 32 vCPUs (AMD EPYC).", "Together these used 76 vCPU-minutes."]}}